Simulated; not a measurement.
{"formula": "Y2Si9B36C", "space_group": "Cm", "property": "band gap under pressure", "method": {"name": "r²SCAN, from cells of slightly less and more volume with the shape and atoms relaxed, at 0 K", "program": "dft", "known_error": "In our tests of r²SCAN on nine mostly stiff crystals without moments, the gap's dE/d ln V was on average 1.0 eV from the measured one and its dE/dP 7 meV per GPa, though a soft crystal's error per GPa can be many times that."}, "notes": ["The remaining notes are on the crystal's structure and ground state.", "In an intermetallic compound, boride, carbide or silicide of a transition metal, the gap in r²SCAN can be too wide as well as too narrow."], "caution": "Some of these results are doubtful; see the notes after them.", "structure": {"cell": {"a": 12.477, "b": 10.099, "c": 7.993, "beta": 105.43}, "sites": [["Y", "4b", 0.0007, 0.2492, -0.0008], ["Si", "2a", 0.0134, 0, 0.8352], ["Si", "2a", 0.1779, 0, 0.0724], ["Si", "2a", 0.3191, 0, 0.9275], ["Si", "2a", 0.4868, 0, 0.1583], ["Si", "2a", 0.7955, 0, 0.4554], ["Si", "4b", 0.2121, 0.1946, 0.2446], ["Si", "4b", 0.2899, 0.1934, 0.7529], ["B", "2a", 0.6249, 0, 0.0536], ["B", "2a", 0.7328, 0, 0.7726], ["B", "2a", 0.7562, 0, 0.203], ["B", "2a", 0.872, 0, 0.9332], ["B", "4b", 0.0151, 0.1571, 0.6743], ["B", "4b", 0.0385, 0.0866, 0.4789], ["B", "4b", 0.0541, 0.3251, 0.6985], ["B", "4b", 0.0931, 0.2209, 0.376], ["B", "4b", 0.1035, 0.3709, 0.5159], ["B", "4b", 0.1328, 0.2069, 0.6053], ["B", "4b", 0.1397, 0.41, 0.8698], ["B", "4b", 0.215, 0.3552, 0.0794], ["B", "4b", 0.2833, 0.3567, 0.9081], ["B", "4b", 0.358, 0.4099, 0.1237], ["B", "4b", 0.3708, 0.1996, 0.3929], ["B", "4b", 0.4021, 0.3546, 0.4929], ["B", "4b", 0.4108, 0.214, 0.6248], ["B", "4b", 0.4472, 0.3216, 0.3019], ["B", "4b", 0.4631, 0.0837, 0.5218], ["B", "4b", 0.4901, 0.1515, 0.3272], ["C", "2a", 0.6836, 0, 0.564]], "relaxed_in": "r²SCAN", "starting_structure": "a guess, made by putting other elements into another crystal's structure, and relaxing or resizing it with learned potentials"}, "values": {"gap_slope_with_pressure_meV_per_GPa": -7.7, "gap_slope_with_log_volume_eV": 1.33, "least_direct_gap_slope_with_log_volume_eV": 0.97, "hydrostatic_bulk_modulus_GPa": 173}, "ground_state": {"method": "r²SCAN", "program": "dft", "energy_above_hull_meV_per_atom": 0, "band_gap_eV": 1.33, "magnetic_order": "none"}, "notes_on_the_results": {"notes": ["With 2% less and more volume (steps of 0.02 in ln V), and the shape and atoms relaxed, the pressure changes by +3.58 and −3.32 GPa, which is a bulk modulus of 173 GPa. Each 1% of volume changes a by 0.35%, b by 0.33% and c by 0.34%, and the angles too.", "The r²SCAN gap changes by −27 meV when squeezed and by +26 meV when stretched, so dE/d ln V is 1.33 eV and dE/dP is −7.7 meV per GPa.", "The least direct gap changes by −20 meV when squeezed and by +19 meV when stretched, so its dE/d ln V is 0.97 eV and its dE/dP is −5.6 meV per GPa.", "A slope of under 1 eV in the volume is within the method's error, so even its sign is unsure."]}, "run_times": {"this_property": ["r²SCAN relaxation in a fixed cell, 7 runs (48 atoms, 90 k-points): from 40 s (3 steps) to 72 s (5 steps) on 16 vCPUs (AMD EPYC), summing to 6.3 min.", "r²SCAN single point with band energies, 3 runs (48 atoms, 24 k-points, bands at 30 k-points): 20 to 23 s each on 16 vCPUs (AMD EPYC), summing to 64 s.", "Together these used 2.0 vCPU-hours."]}}